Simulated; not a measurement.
{"formula": "CoV2S4", "space_group": "C2/m", "property": "effective masses", "method": {"name": "HSE06 without spin–orbit coupling or phonons, as the bare bands' conductivity masses, averaged over each edge's carriers at 300 K", "program": "dft"}, "notes": ["HSE06 can open a false gap in a magnetic chalcogenide, pnictide or intermetallic compound of V, Cr, Fe, Co or Ni that is really a metal, or make a real gap far too wide: in one of our tests three times the measured one.", "Coordinates of k are in the reciprocal axes of the conventional cell.", "The remaining notes are on the crystal's structure and ground state.", "r²SCAN can give a metal moments that are too large, or that the real one lacks, and can choose the wrong order."], "caution": "Some of these results are doubtful; see the notes after them.", "structure": {"cell": {"a": 12.456, "b": 3.465, "c": 5.884, "beta": 116.83}, "sites": [["Co", "2a", 0, 0, 0], ["V", "4i", 0.2588, 0, 0.2915], ["S", "4i", 0.117, 0, 0.4501], ["S", "4i", 0.3641, 0, 0.0228]], "relaxed_in": "r²SCAN", "starting_structure": "a calculated one from the Materials Project"}, "values": {"electron_mass_mₑ": 1.3, "electron_mass_in_the_lightest_direction_mₑ": 0.73, "electron_mass_in_the_heaviest_direction_mₑ": 2.3, "electron_density_of_states_mass_mₑ": 0.89, "effective_density_of_conduction_states_at_300_K_per_cm3": 2.1e+19, "hole_mass_mₑ": 0.91, "hole_mass_in_the_lightest_direction_mₑ": 0.62, "hole_mass_in_the_heaviest_direction_mₑ": 2.6, "hole_density_of_states_mass_mₑ": 1.2, "effective_density_of_valence_states_at_300_K_per_cm3": 3.3e+19}, "ground_state": {"method": "r²SCAN", "program": "dft", "energy_above_hull_meV_per_atom": 30, "magnetic_order": "ferrimagnetic"}, "notes_on_the_results": {"notes": ["Electrons at 300 K, from the DFT code's levels in HSE06, without spin–orbit coupling, which isn't set up here for magnets. The sums are on a k-mesh of 3,888 points, which is filled where there are carriers. HSE06's levels were found at 376 distinct points, and give a gap of 0.93 eV. The electrons lie in one valley at the zone-boundary point k = (1, 0, 0).", "Over all their valleys, the conductivity mass is 0.73 mₑ at 13° from c, 1.75 at 13° from the normal to the bc plane and 2.30 along b, with a harmonic mean of 1.27. The density-of-states mass is 0.89 mₑ, and so the complexity factor is 0.6, which is that mass over the conductivity mass's harmonic mean in all three directions, both unrounded, to the power 3/2. Among the calculated states within 0.1 eV of the edge, the next band of its spin lies at least 0.57 eV higher at the same wavevector.", "The electrons' edge is of the majority spin. The density-of-states mass is that of one band with both spins which would hold as many carriers. In these bands the largest site moment is 2.49 μB, against r²SCAN's 2.25 μB. The masses are averaged over any magnetic domains, with the moments held in their order, which a real crystal may have lost at 300 K.", "Holes at 300 K, from the DFT code's levels in HSE06, without spin–orbit coupling, which isn't set up here for magnets. The sums are on a k-mesh of 8,448 points, which is filled where there are carriers. HSE06's levels were found at 1,330 distinct points, and give a gap of 0.92 eV. The holes lie in two valleys near k = (0.97, 0.2, 0).", "Over all their valleys, the conductivity mass is 0.62 mₑ at 13° from the normal to the ab plane, 0.77 along b and 2.55 at 13° from a, with a harmonic mean of 0.91. The density-of-states mass is 1.21 mₑ, and so the complexity factor is 1.5, which is that mass over the conductivity mass's harmonic mean in all three directions, both unrounded, to the power 3/2. Among the calculated states within 0.1 eV of the edge, the next band of its spin lies at least 0.62 eV lower at the same wavevector.", "The holes' edge is of the majority spin. The density-of-states mass is that of one band with both spins which would hold as many carriers. In these bands the largest site moment is 2.49 μB, against r²SCAN's 2.25 μB. The masses are averaged over any magnetic domains, with the moments held in their order, which a real crystal may have lost at 300 K.", "The remaining notes are on the crystal's structure and ground state.", "The ground state's bands, in r²SCAN, touch or overlap only slightly, and that functional can close a real gap."], "on_the_method": {"known_error": "We have no test on magnets or on so narrow a gap, and in our tests on 15 crystals without moments and with gaps over 1 eV, HSE06's electron masses were typically 10% from the measured ones, while holes' are less sure."}}, "run_times": {"this_property": ["HSE06 single point with band energies, 83 runs (7 atoms, 135 k-points, spin-polarised): from 1.8 min (bands at 1 k-point) to 18 min (bands at 22 k-points) on 16 vCPUs, summing to 9.9 h.", "PBEsol+U single point, 8 runs (7 atoms, 36 k-points, spin-polarised): 5 to 16 s each on 4 vCPUs (AMD EPYC), summing to 69 s.", "PBEsol+U search for the lowest filling of the orbitals (7 atoms, 36 k-points, spin-polarised, light settings): 34 s on 4 vCPUs (AMD EPYC).", "Together these used 159 vCPU-hours."]}}